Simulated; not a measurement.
{"material": "amorphous Ge₂₆Si₅Se₆₉", "nominal_atomic_percent": {"Ge": 26.0, "Se": 69.0, "Si": 5.0}, "how_its_cells_were_made": "A learned potential (a NEP) cooled 6 melts of about 100 atoms (starting temperature 1200 K) at 0.7 K/ps, under 0.3 GPa, and another, PET-MAD, annealed them. VASP, in r²SCAN+rVV10 without spin, then relaxed each glass's atoms and volume at 0 K. The melts were cooled under a load, which was chosen to bring six trial glasses near their measured densities. So fast a quench leaves more disorder than a real glass has, and the composition may really crystallise or unmix.", "cell": "Number 4 of 6. One cell's values scatter about the glass's.", "atoms_in_the_cell": {"Ge": 26, "Se": 69, "Si": 5}, "structure": {"method": "A learned potential's quench, last relaxed in r²SCAN+rVV10 by our DFT code.", "cubic_cell_side_angstrom": 14.586, "positions_angstrom": {"Ge": [[5.51, 12.53, 1.34], [0.29, 0.45, 1.9], [3.23, 8.18, 8.94], [5.5, 7.61, 14.42], [8.9, 12.78, 5.22], [14.32, 11.94, 6.69], [12.13, 13.23, 9.46], [8.67, 6.35, 4.53], [2.0, 13.95, 8.59], [5.97, 9.57, 9.68], [7.58, 7.54, 12.19], [3.47, 10.03, 1.49], [14.0, 10.98, 0.69], [5.45, 13.44, 9.52], [13.79, 5.77, 11.18], [11.67, 6.54, 4.27], [5.94, 4.79, 6.09], [6.39, 2.45, 8.63], [2.88, 2.88, 1.14], [3.67, 1.68, 10.88], [12.52, 14.08, 0.21], [0.48, 11.72, 2.94], [13.98, 8.97, 12.91], [7.79, 8.85, 2.08], [1.38, 5.25, 7.26], [10.34, 0.36, 11.7]], "Se": [[7.0, 5.79, 7.97], [13.78, 8.56, 0.66], [0.79, 7.29, 6.27], [1.77, 13.73, 3.18], [13.24, 11.81, 4.54], [3.89, 12.63, 7.95], [3.74, 0.79, 0.43], [10.72, 12.16, 6.49], [5.07, 8.89, 7.57], [6.95, 11.67, 10.1], [8.48, 9.69, 6.17], [10.3, 6.7, 6.21], [3.46, 12.02, 0.22], [5.7, 14.13, 3.06], [0.77, 7.58, 11.52], [8.52, 0.55, 5.0], [13.16, 4.71, 4.46], [12.58, 0.33, 2.44], [10.78, 14.43, 7.96], [13.77, 0.12, 10.4], [0.99, 13.18, 10.57], [13.23, 8.25, 3.84], [1.85, 3.62, 5.55], [7.03, 11.54, 6.1], [2.96, 5.78, 9.0], [4.34, 6.35, 5.26], [0.46, 14.18, 6.8], [12.75, 5.68, 13.33], [2.81, 4.19, 13.68], [0.48, 11.07, 13.12], [1.95, 2.44, 12.42], [9.01, 12.29, 2.88], [5.65, 10.41, 2.51], [5.61, 1.97, 14.13], [7.2, 0.23, 8.65], [0.27, 14.16, 14.29], [5.79, 6.03, 12.69], [4.15, 8.93, 11.02], [11.02, 1.65, 9.85], [2.56, 1.66, 8.79], [1.2, 9.44, 8.81], [3.2, 8.15, 0.07], [6.89, 9.37, 13.58], [1.64, 10.52, 6.71], [7.2, 8.28, 4.63], [10.66, 12.63, 11.27], [5.37, 3.28, 10.62], [10.01, 6.41, 2.57], [8.3, 3.86, 8.44], [1.66, 6.18, 2.74], [8.02, 8.33, 10.03], [7.57, 4.31, 4.42], [6.41, 6.82, 1.84], [4.44, 14.12, 11.55], [11.84, 6.31, 9.94], [7.07, 12.86, 14.18], [13.96, 4.21, 8.07], [0.7, 2.76, 2.02], [2.03, 9.95, 3.39], [9.37, 6.23, 12.96], [8.08, 1.04, 12.15], [5.05, 2.7, 6.67], [8.79, 1.18, 1.38], [11.71, 9.23, 12.18], [11.79, 11.84, 0.3], [0.15, 3.8, 10.23], [11.52, 1.23, 13.57], [4.44, 3.79, 2.68], [13.01, 11.19, 8.56]], "Si": [[3.02, 4.92, 4.07], [0.03, 6.48, 4.31], [11.33, 6.98, 12.08], [7.42, 0.54, 14.26], [7.98, 14.33, 2.95]]}}, "density": {"method": "The volume that VASP's r²SCAN+rVV10 gave after the learned potential's quench.", "known_error": "It was about 4% under the measured density in 32 chalcogenide glasses and films.", "g_per_cm3": 4.0}, "thermal_conductivity": {"method": "Calculated by the harmonic theory of Allen and Feldman, in r²SCAN+rVV10 without spin, by our plane-wave PAW DFT code. That relaxed the cell's atoms again at its volume, to 0.003 eV/Å, and found its force constants by perturbation theory, at 300 eV and Γ. They were interpolated to 4×4×4 wavevectors, with the long-ranged forces of the Born charges. A mode's diffusivity sums its couplings to the others by the heat flux, and we gave that sum's delta function a Gaussian's standard deviation of 0.42 meV, which is four spacings of the lower half of the modes. The modes have Bose–Einstein statistics, and the structure is frozen at every temperature. Anharmonicity, the long free paths of sound waves, any electrons' heat and a film's interfaces are left out.", "known_error": "It usually reads low, and it failed its check on changes. For about 35 chalcogenide glasses and films at room temperature, it gave a median of about 0.75 of the measured value, and 0.6 to 1.15 for eight in ten. Most bulk selenides read about 0.7, as did Ge₂Sb₂Te₅, the best-measured film, while one laboratory's films and two Te-rich glasses mostly read high. It followed the changes among bulk Ge–Ga–Se glasses, but among like tellurides it did worse than assuming none. Other temperatures are unchecked, and many such glasses soften or crystallise below 600 K.", "at_300_k_w_per_m_k": 0.149, "along_x_y_and_z_at_300_k_w_per_m_k": [0.17, 0.113, 0.164], "by_temperature_w_per_m_k": {"100 K": 0.132, "150 K": 0.141, "200 K": 0.145, "250 K": 0.148, "300 K": 0.149, "400 K": 0.15, "500 K": 0.151, "600 K": 0.151}}, "dielectric_response": {"method": "Perturbation theory in r²SCAN+rVV10 by our DFT code, on one shifted k-point, with the ions' part from the harmonic modes at Γ. One soft mode can dominate that part in a cell.", "known_error": "These weren't checked against measurements, and defect levels in a quenched cell's gap can inflate them. In 99 chalcogenide cells the electronic constant was a median 6% above that of a method in VASP, and the static one 9%.", "electronic_dielectric_constant": 5.96, "static_dielectric_constant": 8.99, "mean_born_charges_e": {"Ge": 2.33, "Se": -1.05, "Si": 2.33}}, "run_times": ["r²SCAN+rVV10 relaxation, perturbation theory with a field and Allen–Feldman sums in our DFT code (100 atoms): 1,032 s on 16 vCPUs (AMD EPYC)."]}